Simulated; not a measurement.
{"formula": "CaSn4Se6", "space_group": "P1", "property": "band gap", "method": {"name": "HSE06, without phonons or spin–orbit coupling, but for the values that name the coupling", "program": "dft", "known_error": "In our tests on 27 semiconductors to which it gave under 1 eV, HSE06 missed the measured gap by 0.2 eV on average."}, "notes": ["HSE06's band edges were sought on its k-mesh, at points where the ground state's bands lie at or near their edges, and where its own levels pointed to a narrower gap. So a place that symmetry doesn't fix is usually taken from those bands, and is only rough.", "The change that spin–orbit coupling makes to the gap is from HSE06 made self-consistent with it.", "In our tests on 16 gaps under 4 eV, HSE06 with the coupling was 0.2 eV narrower than measured on average, and it can be 1 eV narrower in an ionic crystal.", "Coordinates of k are in the reciprocal axes of the conventional cell."], "structure": {"cell": {"a": 6.044, "b": 6.057, "c": 9.244, "alpha": 96.78, "beta": 110.47, "gamma": 92.47}, "sites": [["Ca", "1a", 0, 0, 0], ["Sn", "1a", 0.1033, 0.4103, 0.3163], ["Sn", "1a", 0.3164, 0.9596, 0.6809], ["Sn", "1a", 0.628, 0.8742, 0.2767], ["Sn", "1a", 0.7491, 0.5064, 0.6634], ["Se", "1a", 0.1097, 0.86, 0.3183], ["Se", "1a", 0.3076, 0.4304, 0.6344], ["Se", "1a", 0.5123, 0.0614, 0.0078], ["Se", "1a", 0.6843, 0.3467, 0.3747], ["Se", "1a", 0.7865, 0.932, 0.6579], ["Se", "1a", 1.0043, 0.488, 0.9379]], "relaxed_in": "r²SCAN+rVV10", "starting_structure": "a calculated one from the Alexandria database"}, "values": {"band_gap_eV": 0.87, "gap_type": "indirect", "valence_top_at": "near k = (−0.5, 0.43, 0.07)", "conduction_bottom_at": "near k = (−0.09, 0.06, 0.3)", "least_direct_gap_eV": 1.21, "least_direct_gap_at": "near k = (−0.5, 0.4, 0.21)", "band_gap_with_spin_orbit_eV": 0.81, "least_direct_gap_with_spin_orbit_eV": 1.05}, "ground_state": {"method": "r²SCAN+rVV10", "program": "dft", "energy_above_hull_meV_per_atom": 118, "band_gap_eV": 0.56, "band_gap_with_spin_orbit_eV": 0.51, "magnetic_order": "none"}, "run_times": {"this_property": ["HSE06 single point with band energies (11 atoms, 60 k-points, bands at 11 k-points): 43 s on 32 vCPUs (AMD EPYC).", "HSE06 single point with band energies (11 atoms, 12 k-points, bands at 3 k-points): 20 s on 16 vCPUs (AMD EPYC).", "HSE06+SOC single point with band energies (11 atoms, 12 k-points, bands at 3 k-points): 2.7 min on 16 vCPUs (AMD EPYC).", "Together these used 71 vCPU-minutes."]}}